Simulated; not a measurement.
{"material": "Fm-3m VN(100) on Fm-3m Ir(100)", "family": "joints between two conductors", "design": {"substrate": "Ir", "film": "VN", "fit": 1}, "method": "One abrupt interface between two stoichiometric slabs in vacuum, at 0 K, with the film strained to the substrate. Indices are on the axes of each space group's standard setting. Each crystal was relaxed beforehand in r²SCAN+rVV10 in VASP. The learned potential PET-MAD ranked its faces and endings, and with D3 chose the arrangement, and but for magnetic metals and some other magnets set the film's thinning and inner displacements and each slab's far face, which DFT holds as they are. r²SCAN+rVV10 in our DFT code (PAW, 480 eV, dipole correction) relaxed up to 6 Å on each side of the interface, and the same atoms of each slab alone, for up to three pairs of endings. The values are those of the pair with the highest work of separation less the cost of its two cuts, which is the potential's less what the bare slabs gain in DFT.", "check_against_measurements": {"summary": "The works were compared with published values for 30 pairs. The 6 pairs of solid elements, whose values rest on estimated surface energies, were 0.27 J/m² off (root mean square), but the 24 of a metal on a carbide, nitride or boride, mostly measured as liquid drops and then raised by 28% (the median by which the solid metals' calculated surface energies exceed their liquids' measured surface tensions), were 1.3 J/m² too high on average, and their differences hardly beat predicting none (1.15 against 1.26 J/m²). The work functions of 41 faces, nearly all of elements, were 0.31 eV off, and 0.11 eV too low on average. Works between other compounds, and the distance, are unchecked. About a fifth of the library was added after this comparison: most of its magnets, ordered alloys and semimetals, every crystal of over 24 atoms, and those with Pr, Nd or a noble gas.", "properties": {"work of separation": {"bar": "missed, with an error in a change of 1.18 J/m², against a bar of 0.45 and 1.44 for predicting no change", "least_change_taken_as_resolved": "1.45 J/m²"}, "contact potential": {"bar": "missed, with an error in a change of 0.41 eV, against a bar of 0.30 and 0.82 for predicting no change", "least_change_taken_as_resolved": "0.45 eV"}}}, "warnings": ["VN is taken to have no magnetic order, and so has no spin here, whether or not r²SCAN would give it a moment.", "Nothing tests how far the two crystals would react in time, or whether this interface could be grown. Other faces, endings or oxygen contents can give very different values."], "substrate": {"formula": "Ir", "space_group": "Fm-3m", "lattice_lengths_A": [3.833, 3.833, 3.833], "face": "(100)", "cells_in_the_ending": 1, "outer_planes_before_relaxing": "Ir, Ir at 1.9 Å", "bare_work_function_eV": 5.74}, "film": {"formula": "VN", "space_group": "Fm-3m", "lattice_lengths_A": [4.099, 4.099, 4.099], "face": "(100)", "cells_in_the_ending": 1, "outer_planes_before_relaxing": "VN, VN at 2.0 Å", "on_the_relaxed_bare_face": "each element's outermost atom lies at a depth of 0.0 Å for N and 0.2 Å for V", "note": "The lattice lengths are the unstrained crystal's, and the bare levels the strained film's.", "bare_work_function_eV": 3.61}, "fit": "4 cells of VN(100) on 5 of Ir(100), with [01-1] along [01-3], in 36.7 Å² and 83 atoms; the film is strained by +4.5% and +4.5% in the plane and −2.2% along its normal", "values": {"work_of_separation_J_per_m2": 3.74, "shortest_distance_across_A": 2.05, "contact_potential_eV": -2.13}, "standard_errors": {}, "definitions": {"work_of_separation_J_per_m2": "The energy to part the interface into two relaxed slabs, with the film still strained.", "shortest_distance_across_A": "The shortest distance between an atom of the substrate and one of the film.", "contact_potential_eV": "The film's work function less the substrate's, on the bare faces that join."}, "search": ["the learned potential PET-MAD, with D3's dispersion, relaxed 32 placings, and has a work of separation of 3.58 J/m² for this one", "VN ends, before relaxing and in one cell of its face, in VN, VN at 2.0 Å"], "other_endings": [], "bonding": "shortest distance across 2.05 Å (N–Ir, the film's atom first); contacts within 1.17 times their covalent radii and 0.7 Å of both atoms' shortest: N–Ir 5.4 per nm² at 2.05–2.06 Å, V–Ir 21.8 per nm² at 2.49–2.90 Å", "structure": {"cell_A": [[2.71, 5.42, 0.0], [-5.42, 2.71, 0.0], [0.0, 0.0, 38.4]], "symbols": "Ir Ir Ir Ir Ir Ir Ir Ir Ir Ir Ir Ir Ir Ir Ir Ir Ir Ir Ir Ir Ir Ir Ir Ir Ir Ir Ir Ir Ir Ir Ir Ir Ir Ir Ir V N V N V N V N V N V N V N V N V N V N V N V N V N V N V N V N V N V N V N V N V N V N V N V N", "substrate_atoms": 35, "positions_from_the_learned_potential_A": [[-2.7, 2.7, 7.38], [-1.35, 4.06, 9.21], [-2.71, 2.71, 11.14], [-1.36, 4.07, 13.07], [-2.71, 2.71, 15.01], [-1.3, 4.08, 16.89], [-2.7, 2.72, 18.7], [-2.7, 5.41, 7.38], [-1.35, 6.77, 9.21], [-2.71, 5.42, 11.14], [-1.36, 6.78, 13.07], [-2.71, 5.42, 14.99], [-1.34, 6.74, 16.91], [-2.71, 5.42, 18.74], [-2.7, 8.12, 7.38], [-4.06, 4.06, 9.21], [-2.71, 8.13, 11.14], [-4.07, 4.07, 13.07], [-5.42, 2.71, 15.0], [-4.08, 4.1, 16.91], [2.7, 5.42, 18.7], [0.01, 2.7, 7.38], [1.36, 4.06, 9.21], [0.0, 2.71, 11.14], [1.36, 4.07, 13.07], [-0.0, 2.7, 14.97], [1.3, 4.05, 16.9], [0.02, 2.67, 18.99], [0.01, 5.41, 7.38], [-1.35, 1.35, 9.21], [0.0, 5.42, 11.14], [-1.36, 1.36, 13.07], [0.0, 5.43, 14.97], [-1.35, 1.36, 16.9], [-0.02, 5.46, 18.99], [0.67, 5.42, 30.81], [-2.71, 2.04, 31.02], [-1.34, 4.76, 29.01], [0.68, 5.43, 28.96], [0.67, 5.42, 26.95], [-1.36, 4.74, 26.95], [-1.28, 4.87, 24.98], [0.74, 5.38, 24.97], [0.45, 5.43, 23.02], [-1.4, 4.66, 22.89], [-1.49, 4.31, 20.82], [0.56, 5.46, 20.97], [-0.68, 2.71, 30.81], [-1.35, 4.75, 31.02], [-2.7, 2.05, 29.01], [-0.67, 2.72, 28.96], [-0.69, 2.71, 26.95], [-2.72, 2.03, 26.95], [-2.82, 1.8, 24.98], [-0.75, 2.76, 24.97], [-0.45, 2.71, 23.02], [-2.72, 1.97, 23.01], [-2.97, 1.88, 21.06], [-0.59, 2.66, 20.97], [-2.04, 6.78, 30.81], [0.0, 0.68, 31.02], [1.37, 3.4, 29.01], [-2.03, 6.79, 28.96], [-2.04, 6.78, 26.95], [1.35, 3.39, 26.95], [1.29, 3.28, 24.97], [-2.11, 6.81, 24.99], [-1.93, 6.59, 23.07], [1.4, 3.49, 22.89], [1.5, 3.83, 20.81], [-2.07, 6.93, 21.12], [-3.39, 4.07, 30.81], [1.36, 3.39, 31.02], [0.01, 0.69, 29.01], [-3.38, 4.08, 28.96], [-3.4, 4.07, 26.95], [-0.01, 0.68, 26.95], [0.11, 0.93, 24.99], [-3.32, 4.04, 24.99], [-3.49, 4.26, 23.07], [0.01, 0.76, 23.01], [0.27, 0.85, 21.06], [-3.35, 3.93, 21.12]], "relaxed_positions_A": [[-2.7, 2.7, 7.38], [-1.35, 4.06, 9.21], [-2.71, 2.71, 11.14], [-1.36, 4.07, 13.07], [-2.71, 2.71, 15.0], [-1.32, 4.07, 16.89], [-2.69, 2.72, 18.71], [-2.7, 5.41, 7.38], [-1.35, 6.77, 9.21], [-2.71, 5.42, 11.14], [-1.36, 6.78, 13.07], [-2.71, 5.42, 14.99], [-1.33, 6.75, 16.91], [-2.71, 5.42, 18.72], [-2.7, 8.12, 7.38], [-4.06, 4.06, 9.21], [-2.71, 8.13, 11.14], [-4.07, 4.07, 13.07], [-5.42, 2.71, 15.0], [-4.09, 4.09, 16.91], [2.69, 5.41, 18.71], [0.01, 2.7, 7.38], [1.36, 4.06, 9.21], [0.0, 2.71, 11.14], [1.36, 4.07, 13.07], [0.0, 2.71, 14.97], [1.32, 4.06, 16.89], [0.02, 2.68, 18.95], [0.01, 5.41, 7.38], [-1.35, 1.35, 9.21], [0.0, 5.42, 11.14], [-1.36, 1.36, 13.07], [0.0, 5.42, 14.97], [-1.36, 1.35, 16.89], [-0.01, 5.45, 18.95], [0.68, 5.42, 30.82], [-2.71, 2.03, 31.03], [-1.34, 4.75, 29.03], [0.69, 5.43, 28.97], [0.67, 5.42, 26.97], [-1.36, 4.74, 26.97], [-1.26, 4.91, 24.96], [0.77, 5.37, 25.0], [0.44, 5.41, 23.09], [-1.4, 4.64, 22.89], [-1.47, 4.31, 20.81], [0.46, 5.42, 20.94], [-0.68, 2.71, 30.82], [-1.35, 4.74, 31.03], [-2.7, 2.04, 29.03], [-0.67, 2.72, 28.97], [-0.68, 2.71, 26.97], [-2.72, 2.03, 26.97], [-2.82, 1.78, 24.99], [-0.77, 2.76, 25.0], [-0.44, 2.73, 23.09], [-2.73, 1.95, 23.0], [-2.98, 1.88, 21.03], [-0.5, 2.69, 20.95], [-2.04, 6.78, 30.82], [0.0, 0.68, 31.03], [1.37, 3.4, 29.03], [-2.02, 6.78, 28.97], [-2.04, 6.77, 26.97], [1.35, 3.38, 26.97], [1.26, 3.22, 24.96], [-2.12, 6.81, 25.03], [-1.94, 6.58, 23.12], [1.4, 3.5, 22.88], [1.48, 3.82, 20.81], [-2.07, 6.91, 21.17], [-3.39, 4.07, 30.82], [1.36, 3.39, 31.03], [0.01, 0.69, 29.03], [-3.38, 4.07, 28.97], [-3.39, 4.06, 26.97], [-0.01, 0.67, 26.97], [0.11, 0.93, 24.99], [-3.3, 4.03, 25.03], [-3.49, 4.26, 23.12], [0.02, 0.76, 23.0], [0.28, 0.84, 21.03], [-3.35, 3.94, 21.18]], "largest_force_eV_per_A": 0.077}, "run_times": ["structure search with the learned potential PET-MAD and D3 (83 atoms): 224 s on 16 vCPUs (AMD EPYC).", "r²SCAN+rVV10 relaxation of a slab in our DFT code, 3 runs (35 to 83 atoms): 36 to 424 s each on 16 vCPUs (AMD EPYC).", "r²SCAN+rVV10 single point of a slab in our DFT code, 3 runs (35 to 83 atoms): 33 to 219 s each on 16 vCPUs (AMD EPYC)."]}